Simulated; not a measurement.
{"subject": "Segregation of Ag in place of Co to the coincidence interface of Si-terminated CoSi2(111) with Ta-terminated WC-type TaN(0001)", "series": ["Guests in place of Co at the coincidence interface of Si-terminated CoSi2(111) with Ta-terminated WC-type TaN(0001), in which the guest changes", "Ag in place of Co at the interfaces of CoSi2 (fluorite), in which the other material or the faces that meet changes"], "method": "Plane-wave PAW r²SCAN, at a cutoff of 510 eV, with no spin–orbit coupling, zero-point energy or entropy. The periodic cell has 189 sites and one guest for every 0.86 nm² of the interface, 9.9 Å from its images. Its size is fixed, and its second interface, whose atoms are held, is 15.5 Å away across the CoSi2. The learned potential PET-MAD proposed forms at the interface from 50 starts. r²SCAN relaxed 7 of those forms, mostly the likeliest to be lowest. The perfect crystal, in a cell of 96 sites, was searched likewise. Throughout, the perfect crystal included, the guest replaces one Co atom. It may prefer another sort of site, which isn't compared here. A guest beside a vacancy wasn't tried, and a large one may lie lower there. Nor was it tried on the sites of the TaN or inside that, where it may lie lower. Relaxations ran to 0.015 eV/Å, looser than the program's default, on 4 k-points with a Gaussian smearing of 0.25 eV. Each energy is a single point on 24 k-points, at a smearing of 0.15 eV, with a search for lower electronic states, extrapolated to no smearing. In those the program solves a few k-points and interpolates to the rest, which isn't its default, and the search's trials take a coarser mesh. The other cells' meshes are about as dense. The other methods are such single points on r²SCAN's lowest structures, scaled to their own volume of CoSi2: PBEsol (480 eV, lengths × 0.9993) and RPBE (480 eV, lengths × 1.0144). Neighbours are an element's atoms up to 1.25 times as far as its nearest. A segregation energy is a form's energy less that of the guest's lowest form in the perfect crystal, so a negative one means that the interface binds it. Whether the guest would dissolve or precipitate isn't tested.", "known_errors": "In our tests on 6 cases at interfaces, twice the area moved the lowest segregation energy by 0.04 eV on average (8% of the mean size, and at most 0.11 eV), and the change in the work of separation by 0.07 eV on average (8% of the mean size, and at most 0.18 eV). Harder searches on other potentials found a form over 0.05 eV lower, in the bulk or at the interface, in none of 20 random cases, and on the faces in 4 of 20. None of those tests had a compound wire or SiO2. ", "lab_check": "Too few measurements could be compared to pass or fail our segregation energies at interfaces. Against the only one, a loosely measured enthalpy at Al's interface with Al₂O₃, r²SCAN bound the guest too weakly, by 57% of the measured size.", "clean_interface": {"method": "r²SCAN", "surface_cells_of_wire_and_partner": [7, 12], "angle_between_their_shortest_lattice_vectors_deg": 10.9, "wire_strain_percent": 0, "partner_principal_strains_percent": [-2.2, -2.2], "wire_thickness_A": 15.5, "partner_thickness_A": 11.0, "wire_atoms_in_a_full_layer": 21, "wire_atoms_added_at_the_interface": 0, "wires_outer_layers": [{"atoms": 21, "spacing_from_the_partners_first_layer_A": 2.78}], "pairs_across_the_interface": {"Co-N": {"shortest_A": 3.96}, "Co-Ta": {"shortest_A": 2.75, "within_3.55_A": {"pairs_per_nm2": 21.0, "mean_A": 3.06}}, "Si-N": {"shortest_A": 3.57}, "Si-Ta": {"shortest_A": 2.42, "within_3.37_A": {"pairs_per_nm2": 25.7, "mean_A": 2.79}}}, "a_layer_of_the_wire": "It has 3 planes, over which its values are means. The outermost plane is 2.15 Å from the partner's first layer.", "work_of_separation_J_m2": 3.88, "work_of_parting_one_layer_within_the_wire_J_m2": 2.96, "found_by": "learned potentials' searches over translations and the number of the wire's formula units, with the lowest forms relaxed in r²SCAN. The orientation and termination were chosen, and the interface was kept sharp."}, "in_the_perfect_crystal": [{"form": "in place of Co", "r²SCAN": {"site_without_the_guest": {"neighbours": "8 Si at a mean 2.30 Å", "Voronoi_volume_A3": 10.6}, "guest_to_neighbours_A": {"Si": [2.5, 2.5, 2.5, 2.5, 2.5, 2.5, 2.5, 2.5]}, "guest_Voronoi_volume_A3": 13.5, "largest_move_of_the_host_A": 0.2, "guest_Bader_charge_e": -0.97}}], "at_the_interface": [{"form": "in place of Co, 1.5 Å from the plane", "such_places_per_nm2": 1.17, "r²SCAN": {"site_without_the_guest": {"neighbours": "7 Si at a mean 2.36 Å and 3 Ta at a mean 3.12 Å", "Voronoi_volume_A3": 12.4}, "guest_off_that_site_A": 0.32, "guest_to_neighbours_A": {"Si": [2.47, 2.5, 2.55, 2.57, 2.58, 2.75, 2.86], "Ta": [2.85, 2.99, 3.18]}, "guest_Voronoi_volume_A3": 15.4, "largest_move_of_the_host_A": 0.6, "guest_Bader_charge_e": -0.58, "segregation_energy_eV": -0.59}}, {"form": "in place of Co, 1.4 Å from the plane (the roomiest site)", "such_places_per_nm2": 1.17, "r²SCAN": {"site_without_the_guest": {"neighbours": "7 Si at a mean 2.39 Å and 3 Ta at a mean 3.03 Å", "Voronoi_volume_A3": 12.5}, "guest_off_that_site_A": 0.38, "guest_to_neighbours_A": {"Si": [2.47, 2.49, 2.51, 2.55, 2.62, 2.77, 2.8], "Ta": [2.84, 3.05, 3.07]}, "guest_Voronoi_volume_A3": 15.3, "largest_move_of_the_host_A": 0.63, "guest_Bader_charge_e": -0.6, "segregation_energy_eV": -0.54}}, {"form": "in place of Co, 1.3 Å from the plane", "such_places_per_nm2": 1.17, "r²SCAN": {"site_without_the_guest": {"neighbours": "7 Si at a mean 2.27 Å", "Voronoi_volume_A3": 11.2}, "guest_off_that_site_A": 0.89, "guest_to_neighbours_A": {"Si": [2.48, 2.49, 2.55, 2.55, 2.6, 2.77, 2.91], "Ta": [2.83, 3.03, 3.16], "Co": [3.42, 3.61, 3.7, 3.75, 3.98, 4.03, 4.11, 4.18]}, "guest_Voronoi_volume_A3": 15.5, "largest_move_of_the_host_A": 1.23, "guest_Bader_charge_e": -0.57, "segregation_energy_eV": -0.35}}, {"form": "in place of Co, 1.4 Å from the plane", "such_places_per_nm2": 1.17, "r²SCAN": {"site_without_the_guest": {"neighbours": "7 Si at a mean 2.34 Å and 3 Ta at a mean 3.02 Å", "Voronoi_volume_A3": 11.8}, "guest_off_that_site_A": 0.35, "guest_to_neighbours_A": {"Si": [2.49, 2.5, 2.53, 2.55, 2.6, 2.75, 2.81], "Ta": [2.84, 2.95, 3.41, 3.5]}, "guest_Voronoi_volume_A3": 15.2, "largest_move_of_the_host_A": 0.48, "guest_Bader_charge_e": -0.63, "segregation_energy_eV": -0.11}}, {"form": "in place of Co, 1.5 Å from the plane", "such_places_per_nm2": 1.17, "r²SCAN": {"site_without_the_guest": {"neighbours": "7 Si at a mean 2.32 Å and 3 Ta at a mean 3.08 Å", "Voronoi_volume_A3": 11.5}, "guest_off_that_site_A": 0.52, "guest_to_neighbours_A": {"Si": [2.47, 2.51, 2.51, 2.52, 2.59, 2.75, 2.84], "Ta": [2.8, 3.0, 3.41, 3.48]}, "guest_Voronoi_volume_A3": 15.1, "largest_move_of_the_host_A": 0.78, "guest_Bader_charge_e": -0.67, "segregation_energy_eV": 0.1}}, {"form": "in place of Co, 1.5 Å from the plane", "such_places_per_nm2": 1.17, "r²SCAN": {"site_without_the_guest": {"neighbours": "7 Si at a mean 2.33 Å and 3 Ta at a mean 2.98 Å", "Voronoi_volume_A3": 11.4}, "guest_off_that_site_A": 0.31, "guest_to_neighbours_A": {"Si": [2.39, 2.45, 2.47, 2.49, 2.59, 2.73, 2.8], "Ta": [2.9, 2.91, 3.13]}, "guest_Voronoi_volume_A3": 14.4, "largest_move_of_the_host_A": 0.61, "guest_Bader_charge_e": -0.9, "segregation_energy_eV": 0.43}}, {"form": "in place of Co, 1.4 Å from the plane (the tightest site)", "such_places_per_nm2": 1.17, "r²SCAN": {"site_without_the_guest": {"neighbours": "7 Si at a mean 2.23 Å and 1 Ta at a mean 2.94 Å", "Voronoi_volume_A3": 10.5}, "guest_off_that_site_A": 1.04, "guest_to_neighbours_A": {"Si": [2.42, 2.46, 2.46, 2.5, 2.55, 2.77, 2.93], "Ta": [2.74, 3.14, 3.37]}, "guest_Voronoi_volume_A3": 14.8, "largest_move_of_the_host_A": 1.15, "guest_Bader_charge_e": -0.78, "segregation_energy_eV": 0.68}}], "lowest_form": {"segregation_energy_eV": {"r²SCAN": -0.59, "PBEsol": -0.67, "RPBE": -0.67}, "agreement": "The methods agree on the sign. In r²SCAN, PBEsol and RPBE the interface binds the guest. They span 0.08 eV, or 12% of the largest."}, "cohesion": {"method": "The cell is parted between its two materials by 13 Å of vacuum, with a dipole correction, and relaxed. The change in the work of separation is the guest's energy on the faces less that in its lowest form at the interface (Rice and Wang's measure), so a positive one strengthens it and a negative one embrittles it. This is ideal brittle parting, with no plasticity, and it matters only as far as the guest gathers there. r²SCAN relaxed 4 of the potential's forms on the faces. The two materials stay joined at the cell's second interface.", "lab_check": "This sort missed its lab check, of the sign of a guest's effect on adhesion. With the guest in the lowest form that counted on either face, r²SCAN (in some cases r²SCAN+rVV10) had the right sign in 12 of 13 cases where it lowers a measured adhesion, and in 6 of 11 where it raises one (3 of 11 before we found values on oxides' faces unsound, and stopped counting them). With the guest kept on the wire's face those were 9 of 13 and 9 of 11. Most of the measurements are loose, and a bare face can be far more reactive than a real one.", "with_the_guest_on_the_face_of_the_wire": {"form": "1.3 Å beyond the outermost plane of the face of CoSi2, with one Co site left empty 1.9 Å away", "r²SCAN": {"site_without_the_guest": {"neighbours": "7 Si at a mean 2.29 Å"}, "guest_off_that_site_A": 1.93, "guest_to_neighbours_A": {"Si": [2.56, 2.56, 2.56]}, "largest_move_of_the_host_A": 0.13, "guest_Bader_charge_e": -0.07, "change_in_work_function_eV": -0.44, "segregation_energy_eV": -1.62}, "change_in_work_of_separation_eV_per_guest": {"r²SCAN": -1.03, "PBEsol": -0.73, "RPBE": -1.04}, "at_this_coverage": {"r²SCAN": {"J_m2": -0.19, "percent_of_the_clean_work": -5.0}}, "agreement": "The methods agree on the sign. In r²SCAN, PBEsol and RPBE it lowers the work of this parting, which isn't the easiest. They span 0.31 eV, or 30% of the largest."}, "with_the_guest_on_the_face_of_the_other_material": {"form": "2.2 Å beyond the outermost plane of the face of TaN, with one Co site left empty on the other face", "r²SCAN": {"site_without_the_guest": {"neighbours": "7 Si at a mean 2.28 Å"}, "guest_to_neighbours_A": {"Ta": [2.79, 2.8, 2.8], "N": [3.69]}, "largest_move_of_the_host_A": 0.13, "guest_Bader_charge_e": -0.34, "change_in_work_function_eV": -0.66, "segregation_energy_eV": -1.64}, "change_in_work_of_separation_eV_per_guest": {"r²SCAN": -1.05, "PBEsol": -0.64, "RPBE": -1.12}, "at_this_coverage": {"r²SCAN": {"J_m2": -0.2, "percent_of_the_clean_work": -5.1}}, "agreement": "The methods agree on the sign. In r²SCAN, PBEsol and RPBE it lowers the work of separation of the interface. They span 0.48 eV, or 43% of the largest."}, "notes_on_the_results": {"doubts": ["The clean CoSi2 parts more easily within itself, so this isn't where the joint would break, and its own atoms may also gain by staying on the other face."]}}, "structure": {"about": "The lowest form at the interface, relaxed in r²SCAN, in Å, from the guest outwards. The interface is normal to z.", "cell": [[9.396, 3.255, 0.0], [-7.517, 6.51, 0.0], [-0.164, 0.915, 26.537]], "atoms": "Ag 0.00 0.00 0.00; Si -1.84 -1.64 0.28; Si -1.98 0.90 -1.24; Si 0.26 2.51 0.39; Si 2.04 0.88 -1.28; Si 2.00 -1.60 0.33; Si 0.03 -0.28 -2.74; Ta 0.82 -1.08 2.50; Si -0.01 -2.57 -1.26; Ta -0.11 1.57 2.55; Ta -1.95 -0.49 2.46; Co -1.90 2.92 -0.13; Co -3.59 -0.35 -0.18; Co 2.05 3.04 -0.60; Co 3.74 -0.23 -0.18; Ta 2.72 1.07 2.37; Co -1.84 0.80 -3.44; Co 1.93 0.75 -3.50; Co 1.89 -3.55 -0.66; N 1.19 0.54 3.94; Co -1.90 -3.67 -0.31; Ta -1.02 -3.26 2.36; Co 0.00 -2.44 -3.47; Si 0.03 4.07 -1.31; N -0.73 -1.64 3.89; Si 3.84 1.98 0.21; Ta -2.83 2.19 2.49; Si -3.97 1.87 0.29; Si -1.84 2.97 -2.69; N -1.66 1.09 3.97; Si 1.95 2.96 -2.84; Si -3.70 -0.32 -2.70; Si -3.74 -2.48 -1.18; Si 0.05 1.85 -4.28; Si 3.80 -0.30 -2.68; Ta 3.72 -1.60 2.34; Si 3.79 -2.47 -1.22; Ta 1.82 -3.76 2.29; Ta 1.82 3.74 2.38; Si -1.87 -1.37 -4.26; Si -1.86 -3.58 -2.74; N 2.14 -2.16 3.84; Si 1.92 -1.41 -4.28; Si 1.92 -3.57 -2.88; Ta -0.96 4.31 2.37; N 0.26 3.25 3.90; Ta -4.75 0.04 2.38; N -3.54 -1.07 3.83; Co 0.02 4.02 -3.52; Ta 0.87 -1.09 5.33; N 4.00 0.01 3.79; Ta -0.07 1.64 5.36; N 3.07 2.70 3.85; Co -3.73 -2.48 -3.44; Ta -1.96 -0.54 5.32; Si -5.50 0.79 -1.31; Si 5.54 -1.38 0.17; Co 3.83 -2.44 -3.47; Si -3.69 1.89 -4.28; Ta 5.57 0.56 2.19; Si 3.81 1.83 -4.28; Ta 2.75 1.09 5.30; Si -1.82 0.77 -5.78; N -4.46 1.65 3.85; Si 1.94 0.76 -5.80; Ta -1.01 -3.26 5.29; Si 0.05 -2.49 -5.80; Si 0.04 -4.64 -4.28; Ta -2.90 2.19 5.33; Co -5.55 0.76 -3.56; Ta 3.69 -1.62 5.29; Ta 1.81 3.81 5.31; Co 0.06 1.84 -6.56; N 4.96 -2.69 3.88; N 1.19 0.55 6.77; Ta -1.01 4.35 5.30; Co -1.83 -1.40 -6.55; Co 1.94 -1.42 -6.55; N -0.71 -1.63 6.75; N -1.64 1.09 6.77; Si 0.06 4.02 -5.81; Ta -4.78 0.01 5.29; Si 5.69 -1.37 -4.29; Si -3.70 -2.49 -5.78; Si 0.06 -0.33 -7.33; Si 3.82 -2.49 -5.79; N 2.13 -2.17 6.75; N 0.25 3.27 6.78; Si -7.38 1.92 0.25; Ta 5.56 0.55 5.25; N -3.53 -1.08 6.74; Co -3.69 1.85 -6.56; Co 3.82 1.85 -6.56; N 6.81 -0.53 3.80; N 4.00 0.01 6.74; N 3.06 2.72 6.76; Co 0.05 -4.66 -6.55; Si -1.81 2.94 -7.30; Si -5.58 0.76 -5.84; Si 1.94 2.93 -7.32; N -2.58 3.82 6.76; Si -3.70 -0.32 -7.33; Ta -5.71 2.72 5.28; Si 3.82 -0.32 -7.31; N -4.47 1.64 6.75; Ta 0.87 -1.08 8.20; Si -1.82 -3.57 -7.33; Si 1.94 -3.58 -7.31; Ta -0.06 1.64 8.22; Ta -1.96 -0.54 8.19; N -7.27 2.17 3.82; Ta 2.75 1.10 8.22; Co 5.70 -1.40 -6.56; Ta -1.02 -3.26 8.20; Ta -2.89 2.19 8.20; Si 0.09 1.81 -8.84; Si -1.81 -1.42 -8.84; Ta 3.68 -1.62 8.21; Si 1.94 -1.42 -8.84; Ta 1.81 3.81 8.26; Ta -1.01 4.35 8.22; Ta -4.78 0.02 8.20; N 6.81 -0.53 6.73; Co 0.07 -0.35 -9.64; N 1.19 0.53 9.63; Si -3.68 1.82 -8.84; N -0.72 -1.63 9.60; N -1.63 1.09 9.61; Si 3.83 1.86 -8.84; Ta 5.56 0.55 8.18; Si 0.04 -4.69 -8.84; N 2.12 -2.17 9.65; N -7.28 2.17 6.76; Co -1.77 2.90 -9.60; N 0.24 3.26 9.70; Co 1.95 2.92 -9.64; N -3.53 -1.06 9.60; Co -3.68 -0.34 -9.64; Co 3.83 -0.30 -9.60; Ta -5.72 2.72 8.21; N 3.98 0.01 9.64; Co 1.92 -3.61 -9.61; Co -1.81 -3.58 -9.64; N 3.06 2.73 9.70; Si -1.79 0.75 -10.40; Si 1.95 0.75 -10.39; Si 5.72 -1.41 -8.84; N -2.58 3.82 9.65; Si 0.07 -2.52 -10.41; N -4.45 1.66 9.63; Si 0.08 4.01 -10.39; Ta 0.83 -1.15 11.05; Si 3.83 -2.51 -10.19; Ta -0.07 1.60 11.11; Ta -1.96 -0.53 11.11; Si -3.69 -2.50 -10.41; Ta 2.69 1.09 11.14; Ta -1.06 -3.23 11.10; Ta -2.82 2.19 11.06; N 6.79 -0.53 9.62; Si -5.56 0.74 -10.40; Si 0.12 -0.36 -11.87; Ta 3.68 -1.61 11.19; Ta -1.00 4.40 11.14; Ta -4.74 0.04 11.10; Ta 1.80 3.81 11.35; Si -1.77 2.90 -11.84; N -7.29 2.18 9.69; Ta 5.51 0.62 11.04; Si 1.96 2.90 -11.88; Si -3.69 -0.31 -11.87; Si 3.83 -0.33 -11.85; Si 1.94 -3.63 -11.85; Si -1.82 -3.64 -11.88; Ta -5.69 2.68 11.14; Co 1.87 0.74 -12.81; Co -1.79 0.73 -12.86; Co 0.07 -2.53 -12.89; Si -1.80 -1.43 -12.97; Co 3.84 -2.52 -12.38; Si 1.95 -0.56 13.23; Co 0.13 4.06 -12.81; Si -0.11 2.86 13.26; Co -3.68 -2.51 -12.88; Si 0.05 -3.81 13.26; Co -5.52 0.65 -12.81; Si 3.58 2.64 13.26; Si -3.88 2.89 13.23; Si 5.44 -0.64 13.23"}, "run_times": ["relaxations with the learned potential PET-MAD, which propose the guest's sites, 3 runs (96 to 189 atoms): 60 to 634 s each on 16 vCPUs (AMD EPYC).", "r²SCAN relaxation, 17 runs (96 to 189 atoms): 70 to 2,351 s each on 8 vCPUs (AMD EPYC, AMD EPYC 9755, Intel Xeon, Intel Xeon 6975P-C).", "r²SCAN single point, with a search for lower electronic states, in the DFT code, 2 runs (96 atoms): 477 to 689 s each on 8 vCPUs (AMD EPYC, Intel Xeon).", "PBEsol stresses of the perfect crystal, for its lattice, in the DFT code (3 atoms): 6 s on 16 vCPUs (AMD EPYC).", "PBEsol single point, with a search for lower electronic states, in the DFT code, 2 runs (96 atoms): 198 to 275 s each on 8 vCPUs (AMD EPYC, Intel Xeon).", "RPBE stresses of the perfect crystal, for its lattice, in the DFT code (3 atoms): 6 s on 16 vCPUs (AMD EPYC).", "RPBE single point, with a search for lower electronic states, in the DFT code, 2 runs (96 atoms): 225 to 302 s each on 8 vCPUs (AMD EPYC, Intel Xeon).", "r²SCAN single point, with a search for lower electronic states, in the DFT code, 2 runs (189 atoms): 69 to 684 s each on one H200.", "r²SCAN single point, with a search for lower electronic states, in the DFT code, 9 runs (189 atoms): 73 to 708 s each on one H100.", "PBEsol single point, with a search for lower electronic states, in the DFT code, 3 runs (189 atoms): 31 to 46 s each on one H100.", "PBEsol single point, with a search for lower electronic states, in the DFT code, 2 runs (189 atoms): 41 to 43 s each on one H200.", "RPBE single point, with a search for lower electronic states, in the DFT code, 3 runs (189 atoms): 42 to 58 s each on one H100.", "RPBE single point, with a search for lower electronic states, in the DFT code, 2 runs (189 atoms): 30 to 46 s each on one H200.", "r²SCAN relaxation (189 atoms): 21 s on one H200.", "r²SCAN relaxation, 5 runs (189 atoms): 19 to 30 s each on one H100."]}